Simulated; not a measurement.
{"formula": "C12H16N6O2", "space_group": "C2/c", "property": "effective masses", "method": {"name": "r²SCAN+rVV10 without spin–orbit coupling or phonons, as the bare bands' conductivity masses, averaged over each edge's carriers at 300 K", "program": "The DFT code and BoltzTraP2 26.3.1"}, "notes": ["A carrier's mass is the harmonic mean over directions.", "The distance to the next band is the least at one k-point, among the states within 0.1 eV of the edge.", "Values are capped at 50 mₑ. A heavier mass is only rough, and the interpolation's noise can make it far too light.", "Coordinates of k are in the reciprocal axes of the conventional cell.", "The remaining notes are on the crystal's structure and ground state.", "In a crystal of molecules, the gap in r²SCAN+rVV10 was typically 35 to 45% narrower than by G₀W₀ in our tests."], "values": {"electron_mass_mₑ": 5.9, "electron_masses_by_direction_mₑ": {"at 5° from c": 2.5, "at 5° from the normal to the bc plane": 9.8, "along b": "over 50"}, "electron_density_of_states_mass_mₑ": 7.4, "effective_density_of_conduction_states_at_300_K_per_cm3": 5.1e+20, "conduction_bottom_at": "near k = (0.5, 0.02, −0.08)", "distance_to_the_next_conduction_band_eV": 0.04, "hole_mass_mₑ": 4.7, "hole_masses_by_direction_mₑ": {"at 18° from a": 2.4, "along b": 8.0, "at 18° from the normal to the ab plane": 11}, "hole_density_of_states_mass_mₑ": 7.4, "effective_density_of_valence_states_at_300_K_per_cm3": 5e+20, "valence_top_at": "near k = (0.28, 0, 0.14)", "distance_to_the_next_valence_band_eV": 0.0}, "structure": {"cell": {"a": 9.704, "b": 14.099, "c": 10.048, "beta": 109.36}, "sites": [["C", "8f", 0.0391, 0.1099, 0.0779], ["C", "8f", 0.0587, 0.0833, 0.2192], ["C", "8f", 0.1168, 0.1706, 0.6434], ["C", "8f", 0.2022, 0.0608, 0.2963], ["C", "8f", 0.2197, 0.4117, 0.89], ["C", "8f", 0.2224, 0.3085, 0.2926], ["H", "8f", 0.0052, 0.4258, 0.8784], ["H", "8f", 0.0495, 0.234, 0.6358], ["H", "8f", 0.0811, 0.1167, 0.7026], ["H", "8f", 0.13, 0.3907, 0.0436], ["H", "8f", 0.1584, 0.3737, 0.2808], ["H", "8f", 0.1864, 0.2588, 0.3576], ["H", "8f", 0.2016, 0.2759, 0.1892], ["H", "8f", 0.2299, 0.0402, 0.4057], ["O", "8f", 0.095, 0.1356, 0.5027], ["N", "8f", 0.1096, 0.4114, 0.9432], ["N", "8f", 0.146, 0.1123, 0.0237], ["N", "8f", 0.1868, 0.4372, 0.754]], "relaxed_in": "r²SCAN+rVV10", "starting_structure": "a measured one from the Crystallography Open Database"}, "ground_state": {"method": "r²SCAN+rVV10", "program": "dft", "energy_above_hull_meV_per_atom": 168, "magnetic_order": "none"}, "notes_on_the_results": {"notes": ["Electrons, whose edge lies at a point near k = (0.5, 0.02, −0.08): 2.54 mₑ at 5° from c, 9.76 at 5° from the normal to the bc plane and 69 along b, with a harmonic mean of 5.88. Their density-of-states mass, with all bands and valleys, is 7.42 mₑ. At the edge's own wavevector, the next band lies 0.15 eV higher. Among the states within 0.1 eV of the edge, that vertical distance falls to about 0.04 eV.", "The remaining notes are on the crystal's structure and ground state.", "Its volume ends 5% smaller than in the measured structure from which it began. The calculation leaves out thermal and zero-point expansion."], "on_the_method": {"known_error": "We have no test on crystals of molecules or on bands as narrow as its electrons' and holes', whose masses depend strongly on the functional, and whose real carriers often hop as small polarons."}}, "run_times": {"this_property": ["r²SCAN+rVV10 single point with band energies, 6 runs (72 atoms, 18 k-points): from 11 s (bands at 2 k-points) to 1.9 min (bands at 259 k-points) on 16 vCPUs, summing to 5.6 min.", "BoltzTraP2, band interpolation and Boltzmann transport (72 atoms, 8 bands, 460 irreducible k-points): 3 s on 4 vCPUs (Intel Xeon).", "Together these used 90 vCPU-minutes."]}}